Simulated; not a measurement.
{"title": "Diffusion of In through TiB₂, by Ti vacancies", "series": ["Guests in TiB₂, on the Ti site", "In in conducting borides, oxides and phosphides, on a metal's site"], "method": "Plane-wave PAW DFT in our DFT code, in a neutral periodic cell of the ideal crystal, of fixed size, at 0 K, with no zero-point energy or spin–orbit coupling. The learned potential PET-OMat-S 1.0 proposed starting structures, and gives none of the values. r²SCAN relaxed them with quicker settings: a 2×2×2 k-mesh, a smearing of 0.2 eV, coarser grids, larger cores for a host's late metals, and plane waves that fade out around 390 eV. r²SCAN's energies are single points at those structures, on a 6×6×5 mesh (interpolated from a coarser one) with that cutoff at 390 eV and a search for lower electronic and magnetic states, and are extrapolated from a smearing of 0.1 eV to none. PBEsol, RPBE and optB86b-vdW gave single points on the coarse mesh, with spin only where r²SCAN has moments and with those structures stretched to each one's own lattice, and take r²SCAN's correction for the mesh.", "search": "The potential found 8 forms and tried 57 paths between them. r²SCAN then made 15 relaxations, screened the saddles that could matter by single points, and made 11 climbing-image elastic bands, from bent starts. No saddle's vibrations were calculated. The search allows one vacancy, within 5.5 Å of the guest, and at most one host atom on a wrong site, so it leaves out clusters of vacancies. This is diffusion through the perfect lattice, while in a real film grain boundaries are often much faster.", "definitions": "The migration barrier is the highest saddle of the lowest path found on which the guest can travel without end, over the defect's lowest form. The pair has to travel as a whole, so the vacancy must also get round the guest, or leave it and come back. A binding energy is positive where the two attract. The activation energies are the highest saddle over the lone guest on its site, with and without the cost of making the vacancy, and hold at low temperature while few guests are paired. But where a vacancy costs less than the binding energy, most guests on these sites are paired in equilibrium, so the one with equilibrium vacancies counts from the pair, and equals the migration barrier. Clusters aren't allowed for. A guest that prefers another sort of site has to pay that difference too. A removed host atom goes to a reservoir at either of two limits. Each is where the host meets that pure element (hexagonal close-packed Ti; α-rhombohedral B) or, if that comes first, where the other element's vacancies cost nothing. Each method has its own limits, which are named as in r²SCAN. These are outer bounds, which ignore antisites, the host's other compounds and any that the guest would form. A relaxation volume is by how much the defect would swell the crystal at a fixed shape (which the bulk modulus also assumes), and directions are on the conventional cell's three axes.", "known_errors": "Against measurements, the main method's activation energies with equilibrium vacancies, taken at a pure element's chemical potential or midway between the two and not at these records' narrower limits, were 51% off on average (2.25 eV, and at worst 101% too high, for Mo in MoSi₂) for 10 cases in TiC, ZrC, NbC, NiAl, MoSi₂, TiSi₂, CoSi₂ and TiN, and 9 were too high. That misses our mark for the values. The other functionals erred alike. The cell's size and the search's limits explain a part. The rest, which wasn't tested, is probably that real samples are off stoichiometry, and diffuse by clusters of defects or along boundaries. So diffusion in a real film may be many decades faster. The barrier wasn't checked apart from the other terms. In tests, a final mesh 1.6 times as dense moved 9 barriers by 0.01 eV on average (0.4% of their size, and 0.03 eV at most), and 21 vacancies' formation energies by 0.03 eV on average (1.4% of their size, and 0.13 eV at most). Cells of twice the size moved 14 barriers by 0.09 eV on average (3.0% of their size, and 0.39 eV at most), and 12 vacancies' formation energies by 0.07 eV on average (2.3% of their size, and 0.29 eV at most). VASP in our DFT code's place moved 7 barriers by 0.01 eV on average (0.3% of their size, and 0.02 eV at most), and 4 vacancies' formation energies by 0.01 eV on average (0.3% of their size, and 0.02 eV at most). The search can miss a lower path or form. Of 53 routes that a test searched again, twice as hard and with other potentials, 4 ended with a saddle or a resting form over 0.1 eV lower, and 2 with one that much higher, by up to 23% of the barrier. Binding energies are less sure in proportion. The denser mesh moved 7 of them by 0.03 eV on average (9% of their size, and 0.06 eV at most), and the larger cells moved 10 by 0.04 eV (10%, and 0.14 eV at most).", "host": {"name": "TiB₂", "structure": "AlB₂ type", "space_group": "P6/mmm (191)", "r²SCAN lattice constants, Å": [3.025, 3.025, 3.222], "r²SCAN bulk modulus, GPa": 263, "supercell": "192 sites, at least 12.1 Å from their images", "formation energy, eV per atom": {"r²SCAN": -1.12, "PBEsol": -1.13, "RPBE": -1.04, "optB86b-vdW": -1.1}, "r²SCAN mean Bader charges, e": {"Ti": 1.54, "B": -0.77}, "r²SCAN chemical potentials, in eV from the pure elements'": {"Ti-rich": {"Ti": 0.0, "B": -1.68}, "B-rich": {"Ti": -3.36, "B": 0.0}}}, "values": {"migration barrier, eV": {"r²SCAN": 5.69, "PBEsol": 5.79, "RPBE": 5.42, "optB86b-vdW": 5.59}, "vacancy's formation energy, eV": {"against pure Ti": {"r²SCAN": 5.19, "PBEsol": 5.6, "RPBE": 4.92, "optB86b-vdW": 5.27}, "Ti-rich": {"r²SCAN": 5.19, "PBEsol": 5.6, "RPBE": 4.92, "optB86b-vdW": 5.27}, "B-rich": {"r²SCAN": 1.82, "PBEsol": 2.21, "RPBE": 1.81, "optB86b-vdW": 1.98}}, "activation energy with equilibrium vacancies, eV": {"Ti-rich": {"r²SCAN": 10.66, "PBEsol": 11.16, "RPBE": 10.11, "optB86b-vdW": 10.63}, "B-rich": {"r²SCAN": 7.29, "PBEsol": 7.77, "RPBE": 7.0, "optB86b-vdW": 7.34}}, "binding energy of the lowest pair, eV": {"r²SCAN": 0.22, "PBEsol": 0.23, "RPBE": 0.24, "optB86b-vdW": 0.23}, "activation energy at a fixed concentration of vacancies, eV": {"r²SCAN": 5.47, "PBEsol": 5.56, "RPBE": 5.19, "optB86b-vdW": 5.35}, "r²SCAN binding energy of a pair 5.24 Å apart, partly with the quicker settings, eV": -0.09, "the path's highest hop that moves the guest": {"in which": "the guest moves 2.67 Å", "its top over the lowest pair, eV": {"r²SCAN": 1.22, "PBEsol": 1.29, "RPBE": 1.19, "optB86b-vdW": 1.2}}, "directions": "That barrier is for travel within the (0 0 1) plane or any equivalent. A vacancy that goes further than 5.5 Å from the guest wasn't tried, and might open more directions at that barrier.", "migration barrier in all three dimensions (an upper bound), eV": {"r²SCAN": 8.79, "PBEsol": 8.86, "RPBE": 8.35, "optB86b-vdW": 8.66}, "agreement": "r²SCAN, PBEsol, RPBE and optB86b-vdW put the migration barrier from 5.42 to 5.79 eV, a spread of 7% of r²SCAN's value."}, "rates": {"about": "Each is log₁₀ of a rate in s⁻¹, as ν exp(−E/kT) with that functional's energy. ν is 8 THz, the frequency in a sine-shaped well of the limiting hop's r²SCAN height, length and mass. That leaves out the entropy and the number of equivalent hops, which can add two or more decades, and an error of 0.1 eV is 0.75 decades at 400 °C.", "one pair's passages over the highest saddle": {"100 °C": {"r²SCAN": -63.9, "PBEsol": -65.4, "RPBE": -60.4, "optB86b-vdW": -62.5}, "400 °C": {"r²SCAN": -29.7, "PBEsol": -30.5, "RPBE": -27.7, "optB86b-vdW": -28.9}, "800 °C": {"r²SCAN": -13.8, "PBEsol": -14.3, "RPBE": -12.6, "optB86b-vdW": -13.3}}}, "the lowest form, in r²SCAN": {"form": "The guest is on a site of Ti, 0.18 Å from its centre. Empty site: Ti (2.8 Å from the guest).", "guest's nearest atoms' distances, Å": {"B": [2.37, 2.37, 2.37, 2.37, 2.45, 2.45, 2.45, 2.45, 2.54, 2.54, 2.54, 2.54], "Ti": [2.94, 2.94]}, "guest's Bader charge, e": 1.22, "guest's Bader volume, Å³": 11.9, "guest's moment, μB": 0.0, "relaxation volume, Å³": 5.1, "atoms around the guest (x y z from it, Å)": "B 1.37 -0.88 1.72; B 1.37 0.88 1.72; B 1.37 -0.88 -1.72; B 1.37 0.88 -1.72; B -0.17 1.76 1.69; B -0.17 -1.76 1.69; B -0.17 1.76 -1.69; B -0.17 -1.76 -1.69; B -1.70 -0.88 1.67; B -1.70 -0.88 -1.67; B -1.70 0.88 1.67; B -1.70 0.88 -1.67; Ti 1.35 -2.62 0.00; Ti 1.35 2.62 0.00; Ti -1.68 2.61 0.00; Ti -1.68 -2.61 0.00; Ti -3.18 0.00 0.00; Ti -0.18 0.00 3.28; Ti -0.18 0.00 -3.28"}, "the highest saddle, in r²SCAN": {"on a hop in which": "an atom of Ti moves 3.01 Å", "that atom's nearest atoms' distances, Å": {"B": [2.09, 2.09, 2.12, 2.13], "In": [2.63]}, "guest's nearest atoms' distances, Å": {"B": [2.37, 2.37, 2.4, 2.4, 2.4, 2.4, 2.5, 2.5, 2.5, 2.5, 2.74, 2.74], "Ti": [2.63, 2.9, 2.9, 2.99, 2.99]}, "guest's Bader charge, e": 0.99, "guest's Bader volume, Å³": 12.2, "guest's moment, μB": 0.0, "relaxation volume, Å³": 10.9, "atoms around the guest (x y z from it, Å)": "B -1.40 0.81 -1.73; B -1.40 0.81 1.73; B -1.38 -0.96 -1.71; B 0.15 1.68 -1.71; B -1.38 -0.96 1.71; B 0.15 1.68 1.71; B 0.19 -1.83 -1.70; B 1.68 0.76 -1.70; B 1.68 0.76 1.70; B 0.19 -1.83 1.70; Ti 2.28 -1.31 0.00; B 1.66 -0.96 -1.96; B 1.66 -0.96 1.96; Ti -2.90 -0.08 0.00; Ti -1.38 2.55 0.00; Ti -1.33 -2.68 0.00; Ti 1.66 2.49 0.00; Ti 0.12 -0.07 -3.32; Ti 0.12 -0.07 3.32"}, "path": {"about": "Energies here are r²SCAN's with the quicker settings, over form A, which is the lowest with the final ones. These hops can be repeated without end, and each round advances the guest by 1.51 Å along [0 1 0] on average.", "forms": {"A": {"energy, eV": 0.0, "form": "The guest is on a site of Ti, 0.18 Å from its centre. Empty site: Ti (2.8 Å from the guest)."}}, "hops": [{"from": "A", "to": "A", "in which": "an atom of Ti moves 3.01 Å", "top, eV": 5.7}, {"from": "A", "to": "A", "in which": "the guest moves 2.67 Å", "top, eV": 1.23}]}, "run_times": ["r²SCAN relaxation of the perfect supercell, in our DFT code (192 atoms): 76 s on 16 vCPUs (AMD EPYC).", "r²SCAN single points at the full cutoff, on the fine mesh with a search for lower electronic states, and on the coarse mesh, in our DFT code, 2 runs (191 to 192 atoms): 804 to 831 s each on 16 vCPUs (AMD EPYC, Intel Xeon).", "single points in PBEsol, RPBE, optB86b-vdW, in our DFT code, 2 runs (191 to 192 atoms): 163 to 170 s each on 8 vCPUs (AMD EPYC).", "relaxations of a reference crystal or molecule in each functional, in our DFT code, 8 runs (2 to 36 atoms): 6 to 49 s each on 8 vCPUs (AMD EPYC).", "a search for forms and paths with the learned potential PET-OMat-S 1.0, which only proposes structures (191 atoms): 1,671 s on 8 vCPUs (AMD EPYC).", "a stretch of the search for the lowest path, which is many r²SCAN relaxations and elastic bands, in our DFT code (191 atoms): 273 s on one H100.", "r²SCAN single points at the full cutoff, on the fine mesh with a search for lower electronic states, and on the coarse mesh, in our DFT code, 5 runs (191 to 192 atoms): 32 to 45 s each on one H100.", "single points in PBEsol, RPBE, optB86b-vdW, in our DFT code, 2 runs (191 to 192 atoms): 10 to 31 s each on one H100.", "a search for single sites' forms with the learned potential PET-OMat-S 1.0, which only proposes structures, 2 runs (191 to 192 atoms): 139 to 612 s each on 4 vCPUs (AMD EPYC, Intel Xeon).", "r²SCAN relaxations of one site, in our DFT code, 2 runs (191 to 192 atoms): 74 to 98 s each on 8 vCPUs (AMD EPYC, AMD EPYC 9755)."]}